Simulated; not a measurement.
{"formula": "Bi3SbSe6", "space_group": "P2_1/m", "property": "Seebeck coefficient against doping and temperature", "of": {"carriers": "holes"}, "method": {"name": "Boltzmann equation at a constant relaxation time, on r²SCAN's bands with spin–orbit coupling and without rVV10", "program": "The DFT code and BoltzTraP2 26.3.1", "known_error": "In our tests on 18 doped crystals with gaps under 1 eV in r²SCAN, it missed 76 measured coefficients by 24 μV/K in the median, and nine in ten by under 100. Our checks add no k-points between the lines that a note describes, so a value can occasionally be off by several times what they show, above all where many bands cross near an edge, as in a supercell."}, "notes": ["The undoped values hang on the gap, and the coefficient above all on the assumption that electrons and holes have the same relaxation time. At 300 K they hold only for a perfect crystal, since a real one's defects can outnumber so few carriers.", "Each mass is that of one parabolic band with as many holes and the same conductivity or Seebeck coefficient. Those are of the holes alone, and count the undoped crystal's own among them.", "The values without an axis are for grains of all orientations side by side. In so low a symmetry the axes are the conductivity's principal ones, which are found anew at each doping and temperature.", "While one sign of carrier conducts, the coefficient depends on how the relaxation time changes with energy, and not on its length. The second set of values has scattering in proportion to the density of states, which in doped crystals missed measurements by more, nearly always falling short, and sometimes had the wrong sign.", "The highest power factor is sought among the dopings of 10¹⁷ to 10²¹ per cm³ that give the coefficient the carriers' own sign, and leave the Fermi level within 0.5 eV of the gap.", "Doping only moves the Fermi level in the static crystal's bands, which is crude at 10²¹ per cm³. Phonon drag and polarons are left out, and whether the crystal can be so doped or so heated isn't calculated.", "The remaining notes are on the crystal's structure and ground state.", "The ground state's band edges weren't searched for again with spin–orbit coupling, so its gap with that may be too wide. The ground state's two gaps alone don't show whether spin–orbit coupling has inverted the bands.", "Without spin–orbit coupling, the gap in r²SCAN+rVV10 of a compound of Pb, Bi or Po can be far wider than the real one, as it is in PbTe and Bi₂Te₃.", "With spin–orbit coupling a gap in r²SCAN+rVV10 is usually too narrow, unless the bands are inverted, so it needn't be nearer the real one than the gap without."], "caution": "Some of these results are doubtful; see the notes after them.", "structure": {"cell": {"a": 12.197, "b": 4.093, "c": 12.313, "beta": 107.94}, "sites": [["Bi", "2e", 0.0451, 0.25, 0.3364], ["Bi", "2e", 0.4246, 0.25, 0.8526], ["Bi", "2e", 0.6528, 0.25, 0.5692], ["Sb", "2e", 0.8157, 0.25, 0.0231], ["Se", "2e", 0.0349, 0.25, 0.8861], ["Se", "2e", 0.2344, 0.25, 0.2616], ["Se", "2e", 0.3906, 0.25, 0.0688], ["Se", "2e", 0.431, 0.25, 0.608], ["Se", "2e", 0.752, 0.25, 0.2088], ["Se", "2e", 0.8702, 0.25, 0.5069]], "relaxed_in": "r²SCAN+rVV10", "starting_structure": "a calculated one from the Alexandria database"}, "values": {"net_doping_per_cm3": [1e+18, 1e+19, 1e+20, 1e+21], "seebeck_coefficient_microvolt_per_K": {"300 K": [581, 384, 199, 46], "600 K": [459, 476, 283, 112], "900 K": [-202, 192, 327, 150]}, "seebeck_coefficient_with_scattering_by_density_of_states_microvolt_per_K": {"300 K": [503, 306, 121, 38], "600 K": [-21, 403, 224, 75], "900 K": [-360, -199, 255, 108]}, "seebeck_coefficient_by_axis_microvolt_per_K": {"best conducting": {"300 K": [582, 385, 201, 60], "600 K": [431, 486, 295, 126], "900 K": [-236, 161, 338, 160]}, "second": {"300 K": [573, 376, 190, 16], "600 K": [500, 451, 256, 71], "900 K": [-154, 229, 297, 116]}, "third": {"300 K": [611, 414, 225, 53], "600 K": [483, 498, 304, 127], "900 K": [-93, 275, 346, 161]}}, "conductivity_over_relaxation_time_1e18_per_ohm_m_s": {"300 K": [0.024, 0.23, 2.1, 11], "600 K": [0.017, 0.14, 1.3, 9.5], "900 K": [0.18, 0.17, 1.0, 8.5]}, "conductivity_over_relaxation_time_by_axis_1e18_per_ohm_m_s": {"best conducting": {"300 K": [0.037, 0.37, 3.2, 18], "600 K": [0.029, 0.23, 2.2, 17], "900 K": [0.35, 0.32, 1.8, 16]}, "second": {"300 K": [0.027, 0.27, 2.3, 9.9], "600 K": [0.016, 0.14, 1.3, 7.7], "900 K": [0.13, 0.14, 0.9, 6.3]}, "third": {"300 K": [0.0065, 0.065, 0.62, 3.8], "600 K": [0.0058, 0.047, 0.46, 3.7], "900 K": [0.052, 0.059, 0.39, 3.4]}}, "undoped_seebeck_coefficient_microvolt_per_K": {"300 K": -617, "600 K": -353, "900 K": -241}, "undoped_seebeck_coefficient_with_scattering_by_density_of_states_microvolt_per_K": {"300 K": -1024, "600 K": -530, "900 K": -363}, "undoped_seebeck_coefficient_by_axis_microvolt_per_K": {"best conducting": {"300 K": -694, "600 K": -401, "900 K": -271}, "second": {"300 K": -574, "600 K": -294, "900 K": -197}, "third": {"300 K": -314, "600 K": -194, "900 K": -142}}, "undoped_conductivity_over_relaxation_time_1e18_per_ohm_m_s": {"300 K": 9.9e-06, "600 K": 0.015, "900 K": 0.19}, "undoped_conductivity_over_relaxation_time_by_axis_1e18_per_ohm_m_s": {"best conducting": {"300 K": 1.8e-05, "600 K": 0.028, "900 K": 0.38}, "second": {"300 K": 8.9e-06, "600 K": 0.012, "900 K": 0.14}, "third": {"300 K": 3.2e-06, "600 K": 0.0043, "900 K": 0.054}}, "undoped_carriers_of_each_sign_per_cm3": {"300 K": 99000000000000.0, "600 K": 2.3e+17, "900 K": 3.9e+18}, "fermi_level_below_the_valence_band_top_eV": {"300 K": [-0.12, -0.06, 0.01, 0.11], "600 K": [-0.3, -0.18, -0.06, 0.1], "900 K": [-0.39, -0.31, -0.14, 0.07]}, "conductivity_mass_in_electron_masses": {"300 K": [1.2, 1.2, 1.4, 2.7], "600 K": [2.0, 2.0, 2.1, 3.0], "900 K": [2.7, 2.7, 2.7, 3.3]}, "seebeck_mass_in_electron_masses": {"300 K": [2.0, 2.0, 2.1, 1.5], "600 K": [2.1, 2.1, 2.1, 2.1], "900 K": [2.1, 2.1, 2.1, 2.0]}, "highest_power_factor_over_relaxation_time_1e10_W_per_m_K2_s": {"300 K": 8.4, "600 K": 14, "900 K": 19}, "doping_at_that_power_factor_per_cm3": {"300 K": 2e+20, "600 K": 4e+20, "900 K": 7e+20}, "seebeck_coefficient_at_that_power_factor_microvolt_per_K": {"300 K": 169, "600 K": 176, "900 K": 175}, "gap_of_these_bands_eV": 0.66}, "ground_state": {"method": "r²SCAN+rVV10", "program": "dft", "energy_above_hull_meV_per_atom": 24, "magnetic_order": "none"}, "notes_on_the_results": {"notes": ["The undoped crystal's own electrons and holes change the coefficient by 10 μV/K or more up to 10¹⁸ per cm³ at 600 K and up to 10¹⁹ at 900 K, and the second set's often at heavier doping and lower temperature too. Those values, of which some even have their sign reversed, hang on the gap, and on giving electrons and holes the same relaxation time. r²SCAN usually makes a gap too narrow. HSE06 gives these bands a gap of 0.86 eV.", "The bands have a gap of 0.66 eV, against a gap of 0.92 eV without spin–orbit coupling.", "Within 0.3 eV of their top, the valence bands have maxima at a point near k = (0.5, 0.17, −0.36) (2 valleys), at a point near k = (0.47, 0, −0.19) (2 valleys, 0.04 eV lower), at the zone-boundary point k = (0, 0, 0.5) (one valley, 0.06 eV lower), at a point near k = (0.5, 0.19, −0.5) (2 valleys, 0.16 eV lower) and further off at other points. Here k is in the reciprocal axes of the conventional cell. Valleys with a barrier of under 15 meV between them count as one. Where two bands cross, the interpolation can make the crossing look like a valley.", "The sums count the calculated bands' states within 1.2 eV of the band edges, with BoltzTraP2's limit on the Fermi function's argument (fd._FD_XMAX) set to 60. For the second set, our script finds the mean squared velocity at each energy in bins of 0.005 meV, on up to eight randomly shifted k-meshes.", "BoltzTraP2 interpolated the bands from 645 k-points that symmetry leaves distinct, and misses further points near the edges by about 2 meV. The crystal's lattice planes lie up to 11.7 Å apart, so each k-point near a band edge was put on a line of 12 across the zone, at right angles to those planes. As a check, the sums were repeated with lines of half as many, and with a Fourier series that is smoother from one line to the next, each time with other random shifts. That changes the given tables of Seebeck coefficients and conductivities by 4% or less, with a coefficient's size taken as at least 86 μV/K and at most 500."]}, "run_times": {"this_property": ["r²SCAN single point (20 atoms, 18 k-points): 15 s on 4 vCPUs (AMD EPYC 9R14).", "r²SCAN single point (20 atoms, 81 k-points): 10 s on 16 vCPUs (AMD EPYC).", "r²SCAN single point with band energies, 3 runs (20 atoms, 18 k-points): from 15 s (bands at 51 k-points) to 32 s (bands at 48 k-points) on 16 vCPUs (AMD EPYC), summing to 68 s.", "r²SCAN single point with band energies (20 atoms, 18 k-points, bands at 15 k-points): 40 s on 4 vCPUs (Intel Xeon Platinum 8488C).", "r²SCAN+SOC single point with band energies, 3 runs (20 atoms, 18 k-points): from 72 s (bands at 95 k-points) to 99 s (bands at 121 k-points) on 16 vCPUs, summing to 4.1 min.", "r²SCAN+SOC single point with band energies (20 atoms, 18 k-points, bands at 24 k-points): 4.6 min on 4 vCPUs (Intel Xeon Platinum 8124M).", "r²SCAN+SOC single point with band energies, 4 runs (20 atoms, 18 k-points): from 2.7 min to 7.5 min (both of those: bands at 104 k-points) on 16 vCPUs (Intel Xeon), summing to 20 min.", "BoltzTraP2, band interpolation and Boltzmann transport, 3 runs (20 atoms, 18 bands): from 13 s to 28 s (both of those: 645 irreducible k-points) on 4 vCPUs (AMD EPYC), summing to 65 s.", "BoltzTraP2, band interpolation and search for valleys (20 atoms, 18 bands, 237 irreducible k-points): 9 s on 4 vCPUs (AMD EPYC).", "Together these used 7.3 vCPU-hours."]}}